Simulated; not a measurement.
{"formula": "Mg3HgSe4", "space_group": "Pmn2_1", "property": "point defect", "of": {"defect": "Li on Mg's site", "site": ["Mg", "4b", 0.2496, 0.3337, 0.4996]}, "method": {"name": "HSE06 supercell at one k-point, with the atoms held where r²SCAN+rVV10 left them after a search in PBEsol, and corrected for its size", "program": "VASP 6.6.1, with our DFT code for the band gap and the permittivities, and pydefect 0.10.1 for the correction", "known_error": "Only two deep acceptors' levels were checked, which were 0.06 and 0.13 eV deeper than measured; it binds localised holes less deeply than our study in r²SCAN, by up to 2 eV in the widest gaps."}, "notes": ["Charges from +3 to −1 were calculated, in a supercell of 48 atoms whose images lie 10.1 Å apart. There, at one mean-value k-point, away from Γ, VASP relaxed 16 defect structures with PBEsol, and then, with r²SCAN+rVV10, the best at each charge that the defect held. A relaxation stops, often at its first step in the second functional, once it is predicted to gain under 4 meV more in the first or 8 meV in the second, and that gain is counted. One that runs out of steps may have up to 50 meV left. The size correction (after Kumagai and Oba) uses a static permittivity of 8.5 to 9.2 by axis. Of two sites it is on the one that is lowest at a charge of −1, by 0.00 eV in PBEsol. Its other charges were started only there, and on another site its levels may differ.", "This Li has no valence electron left to give once the defect's charge is −1, so at +1 the further holes are on the host's atoms. Only the nearest neighbours are listed, so longer bonds may be left out.", "The remaining notes are on the crystal's structure and ground state.", "The gap in r²SCAN+rVV10 is typically 20 to 30% too narrow, by our tests."], "caution": "Some of these results are doubtful; see the notes after them.", "values": {"host_band_gap_eV": 2.57, "stable_charges": null, "transition_levels": [{"charges": "+1/-1", "above_valence_band_eV": null, "below_conduction_band_eV": null}]}, "structure": {"cell": {"a": 8.466, "b": 7.33, "c": 6.896}, "sites": [["Mg", "2a", 0, 0.1674, 0], ["Mg", "4b", 0.2496, 0.3337, 0.4996], ["Hg", "2a", 0, 0.833, 0.5028], ["Se", "2a", 0, 0.1767, 0.372], ["Se", "2a", 0, 0.8342, 0.8905], ["Se", "4b", 0.2425, 0.3378, 0.8718]], "relaxed_in": "r²SCAN+rVV10", "starting_structure": "a calculated one from the Alexandria database"}, "ground_state": {"method": "r²SCAN+rVV10", "program": "our DFT code", "energy_above_hull_meV_per_atom": 30, "magnetic_order": "none"}, "notes_on_the_results": {"notes": ["VASP then ran HSE06 on four of the defect's structures and on the perfect cell, with the atoms held. Those are the states that were stable in r²SCAN or might become so, and the hybrid hasn't tested any other charge. The valence-band top is the perfect cell's highest level, moved by r²SCAN's step from its k-point to the true top, and the gap of 2.6 eV is HSE06's by our DFT code. These values leave out spin–orbit coupling, which narrows the ground state's gap by 0.10 eV.", "As the Fermi level rises through the gap, the defect's charge seems to go from +1 to −1. (+1/−1) isn't settled: at a charge of 0, the study in r²SCAN, with self-interaction taken out, traps its hole, and the hybrid binds it less than that study does, and by under 0.6 eV if at all, on a structure from that study. Whatever that state's energy, the charges +1 and −1 cross 0.40 eV above the valence-band top and 2.17 eV below the conduction-band bottom, so the acceptor level is at least that deep. The charge of +1 may not be stable at all, since the state at a charge of 0 may lie lower.", "Counting from the valence-band top, the study from r²SCAN+rVV10's energies, in the same gap, has (0/−1) at 0.59 eV. That study's energy at a charge of 0 isn't plain r²SCAN's, whose self-interaction tends to spread a carrier. The trapped hole's energy is taken from its orbital, as calculated in the same structure without that carrier.", "At a charge of −1, it has 4 Se at 2.51 Å, where Mg had 4 Se at 2.56 Å. At a charge of +1, it has 4 Se at 2.40 to 2.57 Å, where Mg had 4 Se at 2.56 Å, and lies 0.6 Å off the site, and 2 Se atoms have moved 1.0 Å off their sites, and two Se have formed a bond of 2.41 Å.", "With self-interaction taken out, the study in r²SCAN traps a hole 0.59 eV from the valence-band top, at a charge of 0. Methods can differ by half an eV or more on such a carrier, even on one structure.", "These further numbers aren't settled. A state at a charge of 0 isn't counted, since a carrier is bound less than in r²SCAN with its self-interaction taken out. If it is counted, then by HSE06's own states, at +1, 0 and −1, the metastable (0/−1) lies 0.26 eV above the valence-band top. At a charge of 0 another structure lies 0.01 eV lower, but there a carrier has a wide orbital, which in so small a cell gains too much by exchange with itself.", "No starting structure put a second hole into the first one's distortion, so a state with two may lie lower than any here, which would deepen its level or add one.", "HSE06 often makes so wide a gap too narrow, by a few tenths of an eV or, in the widest, by over 2 eV, so levels may lie further from one edge or both than is given, and one just inside the true gap may be missed."]}, "run_times": {"this_property": ["Our DFT code, r²SCAN single point, 2 runs (16 atoms): 12 s (24 k-points) and 42 s (96 k-points) on 4 vCPUs (AMD EPYC).", "Our DFT code, r²SCAN single point with band energies (16 atoms, 24 k-points, bands at 54 k-points): 20 s on 16 vCPUs (AMD EPYC).", "Our DFT code, r²SCAN single point with band energies, 2 runs (16 atoms): 24 s (24 k-points, bands at 9 k-points) and 34 s (54 k-points, bands at 4 k-points) on 4 vCPUs (AMD EPYC).", "Our DFT code, HSE06 single point with band energies (16 atoms, 36 k-points, bands at 1 k-point): 3.1 min on 16 vCPUs (AMD EPYC).", "Our DFT code, r²SCAN DFPT Γ-point phonons, permittivity and Born charges with their ground state (16 atoms, 36 k-points, further k-points of its own for the field's response): 2.1 min on 16 vCPUs (AMD EPYC).", "pydefect, finite-size charge corrections, 23 runs: 2 to 5 s each on 4 vCPUs, summing to 64 s.", "Its runs, timed or not, include those on the perfect crystal, and the semilocal search for the defect's structures."]}}